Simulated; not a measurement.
{"formula": "Pt5GaSn", "space_group": "P4/mmm", "property": "optical response and colour of a metal", "method": {"name": "r²SCAN", "program": "dft", "known_error": "In our tests on 21 metals, its reflectance near 633 nm missed the measured one by 4 percentage points in the median, but by 19 to 28 in copper, TiN and AuAl₂, and in an earlier test by 38 in VN."}, "notes": ["The spectrum is that of independent particles, without local fields or spin–orbit coupling. The free electrons' damping isn't calculated, but taken as 0.1 eV. The transitions between bands are smeared by 0.1 eV, and their lifetimes, which would smooth peaks and dips, are left out.", "A reflectance is a flat surface's at normal incidence, and the colour is that of its mirror reflection in daylight. They and ε are means over polarisations. The film is free-standing and has that mean ε, and the sunlight is AM1.5G. The sphere is far smaller than the wavelength, and a value for a range is a mean over photon energy. The dip is the lowest clear local minimum from 390 to 750 nm, and its place is only rough.", "The lowest plasmon is taken as the first energy at which ε₁ rises through zero with an ε₂ under 2, or under 5 if that zero is sharp. The strongest peak of energy loss can lie far higher. Over 8 eV ε₁ often grazes zero, so the plasmon can be many eV wide, and another zero could have counted. Its energy hasn't been tested against measurement."], "structure": {"cell": {"a": 3.934, "c": 7.61}, "sites": [["Pt", "1a", 0, 0, 0], ["Pt", "4i", 0, 0.5, 0.2523], ["Ga", "1c", 0.5, 0.5, 0], ["Sn", "1b", 0, 0, 0.5]], "relaxed_in": "r²SCAN", "starting_structure": "a guess, made by putting other elements into a known structure and scaling its cell"}, "values": {"unscreened_plasma_energy_of_free_electrons_eV": 4.15, "least_unscreened_plasma_energy_over_polarisations_eV": 3.81, "polarisation_of_plasmon_and_onset": "across c", "lowest_plasmon_eV": 20.54, "interband_onset_eV": null, "reflectance_percent": {"450 nm": 66, "550 nm": 61, "633 nm": 62, "650 nm": 62}, "permittivity_at_633_nm": {"ε1": -3.3, "ε2": 28}, "dip_in_reflectance": {"wavelength_nm": 580, "reflectance_percent": 60}, "interband_ε2": {"0.5 eV": 40, "0.75 eV": 23, "1 eV": 39, "1.25 eV": 48, "1.5 eV": 48, "2 eV": 27, "3 eV": 14, "5 eV": 6.9}, "plasmonic_quality_−ε1/ε2_at_633_nm": 0.12, "colour_CIELAB": {"L*": 82, "a*": 1, "b*": -4, "C*": 4}, "sunlight_absorbed_by_an_opaque_piece_percent": 37, "daylight_through_a_10_nm_film_percent": 15, "width_of_hyperbolic_range_eV": 0.0, "absorption_of_a_small_sphere_in_water_um2_per_um3": {"400 to 700 nm": 11, "700 to 1350 nm": 3.0}, "mean_interband_ε2_from_800_to_2500_nm": 39}, "ground_state": {"method": "r²SCAN", "program": "dft", "energy_above_hull_meV_per_atom": 57, "magnetic_order": "none"}, "notes_on_the_results": {"notes": ["The free electrons' plasma energy is 4.15 eV (4.3 across c and 3.8 along c). The plasmon is given for light polarised across c, where the crystal conducts best. That polarisation's ε₁ first rises through zero at 0.75 eV, but with an ε₂ of 26 that is too damped to count as a plasmon. The lowest zero that is sharp, or has little loss, is the plasmon at 20.54 eV.", "Up to 8 eV, the mean ε₂ of the transitions between bands has a local peak of 56 at 1.4 eV. For light polarised across c, the ε₂ of the transitions between bands is already over 1 at 0.3 eV, the lowest energy that is looked at, so no onset is given. A clear window, in which it stays under 1 just above the plasmon, is looked for only where the plasmon lies under 5 eV.", "At 633 nm, depending on the polarisation, it reflects 60% across c and 65% along c, a contrast of 5 points.", "The absorption of a small sphere of it in water has no strong, clear peak between 0.5 and 5 eV, but rises to 68 μm² per μm³ by 5 eV. The sphere's plasmon needs ε₁ near −3.5 and a small ε₂.", "From 6.00 eV to 6.62 eV, ε₁ is negative for one polarisation and positive for another, and that is the widest of several such stretches. But to count as hyperbolic it has to be larger in size than ε₂ in both, and no such range is 0.05 eV wide. Within that stretch it comes nearest at 6.36 eV, where ε is −0.43 + 5.6i across c and 0.67 + 5.3i along c."]}, "run_times": {"this_property": ["r²SCAN single point with independent-particle optics (7 atoms, 486 k-points, 122 bands, k·p interpolation between the k-points): 85 s on 4 vCPUs (AMD EPYC)."]}}